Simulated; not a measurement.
{"formula": "BaInF5", "space_group": "Pmc2_1", "property": "orbital make-up of the electronic states", "method": {"name": "r²SCAN, with Löwdin's projections of the states", "program": "our DFT code", "known_error": "In our tests on 61 crystals, our DFT code and VASP agreed within 0.05 eV on a centre and 1 point on a share nine times in ten, but another choice of orbitals often changes a share by 10 to 60% of itself, and typically moves a centre by 0.1 eV, or by 0.3 for an early metal's d and 0.7 for a metal's p."}, "notes": ["Our DFT code projects the states on free atoms' orbitals, made orthogonal by Löwdin's method, and our own script averages over energy, so counts and shares are approximate.", "A shell's centre is the mean energy of the middle 80% of its filled states, over all its element's atoms, and its marks are the means around their 10% and 90% points. Its count includes its share of the bonds, so a formally empty shell has one too.", "What a shell has below the lowest energy that is counted, as in the 2s bands of N, O and F, is left out, so its count can be short.", "Energies are from the valence-band top, and states are counted down to −12 eV, or −17 for Ba 5p and In 5s. A shell may have gaps between its marks, so its centre is a mean and needn't be a level. Weight in a distant band can pull a mark far out, and the centre too.", "The shares of the highest filled and the lowest empty state are means over any states that are degenerate with them. Those within 0.3 eV can differ, since a flatter band nearby can outweigh that state.", "The empty d shell of Ba is projected on for the shares, and not for the counts.", "The d shell of Ba is wide enough to take in part of the neighbours' states, so its weight in the filled states can be too high.", "These states are calculated without spin–orbit coupling, which would split Ba 5p and In 5p.", "The remaining notes are on the crystal's structure and ground state.", "The gap of a halide in r²SCAN is typically 25 to 35% too narrow, by our tests."], "caution": "Some of these results are doubtful; see the notes after them.", "values": {"filled_shells": {"Ba 5p": {"electrons_per_atom": 5.9, "centre_eV": -8.7, "lower_mark_eV": -8.8, "upper_mark_eV": -7.7}, "In 5s": {"electrons_per_atom": 0.4, "centre_eV": -4.53, "lower_mark_eV": -5.1, "upper_mark_eV": -3.4}, "In 5p": {"electrons_per_atom": 0.5, "centre_eV": -2.98, "lower_mark_eV": -5.1, "upper_mark_eV": -1.4}, "F 2p": {"electrons_per_atom": 5.7, "centre_eV": -1.65, "lower_mark_eV": -3.7, "upper_mark_eV": -0.3}}, "shares_within_0.3_eV_of_the_valence_band_top_percent": {"F 2p": 98, "the rest": 1}, "shares_within_0.3_eV_of_the_conduction_band_bottom_percent": {"In 5s": 42, "F 2p": 15, "In 5p": 3, "the rest": 40}, "shares_of_the_highest_filled_state_percent": {"F 2p": 99, "the rest": 1}, "shares_of_the_lowest_empty_state_percent": {"In 5s": 40, "F 2p": 13, "In 5p": 2, "the rest": 45}}, "structure": {"cell": {"a": 5.546, "b": 7.741, "c": 9.433}, "sites": [["Ba", "2a", 0, 0.1232, 0], ["Ba", "2b", 0.5, 0.3676, 0.3353], ["In", "2a", 0, 0.4021, 0.6428], ["In", "2b", 0.5, 0.1158, 0.7191], ["F", "2a", 0, 0.4095, 0.3133], ["F", "2b", 0.5, 0.0752, 0.9471], ["F", "4c", 0.2454, 0.2051, 0.5516], ["F", "4c", 0.2477, 0.0778, 0.2345], ["F", "4c", 0.2526, 0.3055, 0.7977], ["F", "4c", 0.261, 0.4353, 0.0682]], "relaxed_in": "r²SCAN", "starting_structure": "a guess, made by putting other elements into another crystal's structure, and relaxing or resizing it with learned potentials"}, "ground_state": {"method": "r²SCAN", "program": "our DFT code", "energy_above_hull_meV_per_atom": 32, "magnetic_order": "none"}, "notes_on_the_results": {"notes": ["The highest energy at which Ba 5p holds most of the states is −8.47 eV, and the next band begins 3.20 eV above that.", "The rest of the states lies in shells that aren't named, such as most elements' outer s, or in no orbital, as between the atoms. At the conduction-band bottom it is so large that the named shells are a poor description. Most metals' empty p shells aren't projected on, so their neighbours' counts and shares take in part of that weight.", "The remaining notes are on the crystal's structure and ground state.", "The crystal's relaxation began in space group P2_1 with 28 atoms in the primitive cell, and ended within 0.03 Å of the higher symmetry of space group Pmc2_1.", "Another structure of this formula, one from the Materials Project in space group P2_1/c, lies 11 meV per atom below the crystal."]}, "run_times": {"this_property": ["Our DFT code, r²SCAN single point with density of states, 2 runs (28 atoms, 60 k-points, 420-point k-mesh for the density of states): 3.8 min each on 16 vCPUs (Intel Xeon).", "Of these, the runs added for the analysis of the shells (methods run: r²SCAN) used 61 vCPU-minutes.", "Of these, the runs added for the analysis of the band edges (methods run: r²SCAN) used 61 vCPU-minutes.", "A calculation may also rest on runs that weren't added for it."]}}